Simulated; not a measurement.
{"film": "amorphous In–Zn oxide (In:Zn = 1:3)", "defect": "one added H", "method": "Plane-wave PAW DFT in VASP 6.6.1, with the potentials In_d, Ga_d_GW, Zn, O and H, at 450 eV, in a periodic amorphous cell of about 72 metal atoms, made self-consistent at the one k-point (¼, ¼, ¼). Each run begins with a rough one in PBEsol, which in a charged cell gives a BRMIX warning, as it starts from neutral atoms. Every run is a single point at a structure that r²SCAN relaxed in our DFT code, in a cell that a learned potential had quenched. A defect's structure is a minimum from a search about one site. It needn't be the lowest there, nor its charge the stable one. The cell has one defect for about 100 O, and a uniform background cancels any charge. Its O are matched to the perfect film's by the least movement, which also names any vacant site, and a distance from the defect is from the nearest of that site and its H. r²SCAN and LAK are meta-GGAs, and HSE06 is a screened hybrid. A quadrupole coupling, as NMR sees it, is C_Q = eQV_zz/h, where V_zz is the largest principal value in size of the electric field gradient at the nucleus, with the atoms at rest and no spin. η is that tensor's asymmetry, from 0 to 1, and near 1 the sign of C_Q means little. Q is 2.85783 for ²H, −25.58 for ¹⁷O, 772 for ¹¹⁵In, 107 for ⁷¹Ga and 122 for ⁶⁷Zn, in mb (Pyykkö, Mol. Phys. 116, 1328, 2018), the last good to 8%. The cores are frozen, so their polarisation is left out. The atoms described are any H, any hydroxyl's O, the nearest metal to any H on metal and, where electrons are trapped, the nearby metal or pair of metals whose spheres gain most s electrons in r²SCAN. Beside an H, those must also match the metals that hold the electrons in our DFT code. If that leaves no O or no metal, the most changed one is added, which is that within 4 Å whose 1s level the defect moves most, up or down. In, Ga and Zn count as bonded to O within 2.65, 2.35 and 2.5 Å, and to H within 2.45, 2.2 and 2.25, and H to O within 1.3.", "film's_making": "The film is modelled by 7 cubic, periodic and stoichiometric cells of 153 atoms, with no surface and no hydrogen of their own. A learned potential cooled each from a melt, at 30 K/ps from 1,900 to 700 K, at no pressure. Most compositions were cooled more slowly, but those like this one then tend to crystallise. 3 more of this film's cells were dropped for beginning to crystallise. r²SCAN relaxed the cells to zero pressure, though a cube keeps a shear stress of about 1 GPa, and aged them: it put a vacancy (neutral, and +2) or a proton at each O, or a hydride beside each metal atom, relaxed, undid that and relaxed again, and kept any form that was over 0.04 eV lower with no O–O or metal–metal bond. A wider search can still find lower ones. A sputtered or ALD film isn't made so, and its structure may differ.", "known_errors": "Against PySCF's r²SCAN with all electrons in 11 small molecules, the gradients at In, Ga and Zn were on average 10 to 12% too small with the usual potentials, and 2 to 4% with semicore ones, which free the next s and p shells. With either they were about 4% too small at O, and 3% too large at H. In four cells of amorphous InGaZnO₄, semicore potentials raised In's by 10%, Ga's by 9% and Zn's by 4%. No value here is corrected for that. In five defects' cells with the usual potentials, a cutoff of 600 eV or four k-points moved an element's in r²SCAN by under 1% on average. No larger cell was tried, and no second code has repeated a film.", "lab_check": "Against seven measured couplings of Zn, Ga and O in crystalline oxides and hydroxides, r²SCAN's median miss was 20%, which misses our bar of 15%, LAK's 20% and HSE06's 18%. r²SCAN's were 20 to 26% too small at three Ga, 43% at the one Zn, and up to 17% too large at three O. With semicore potentials, which we tried afterwards, its median miss was 18%. We found none at In or H, or in a film.", "series": "Quadrupole couplings: added H atoms in amorphous In–Zn oxide (In:Zn = 1:3)", "cell": {"name": "cell 3, site 134", "atoms_with_no_defect": "In18 Zn54 O81", "side_Å": 12.39, "film's_density_g/cm³": 6.03}, "charge": "−1", "hydrogen_is": "a hydroxyl", "atoms_within_4_Å_of_the_defect_or_described_below,_by_their_numbers_in_this_cell,_xyz_in_Å": "H 153: 0.00 0.00 0.00; O 74: 0.43 0.40 -0.83; O 80: -0.89 -0.19 1.17; Zn 68: -0.86 1.95 -0.72; Zn 61: -1.98 -1.21 -0.22; Zn 48: 2.37 0.41 -0.38; O 134: 1.99 -1.20 1.02; Zn 55: 0.24 -0.46 -2.59; In 12: 0.57 -1.04 2.52; O 129: -1.36 -1.54 -2.07; Zn 51: 2.09 -2.51 -0.49; In 4: -2.19 1.19 2.19; O 112: 0.20 3.43 0.04; O 97: 2.33 2.34 -1.13; O 139: -2.46 2.51 0.54; O 104: 3.07 -1.14 -1.44; O 98: -2.03 -2.85 0.92; O 82: 3.35 1.22 1.20; Zn 24: 2.16 3.02 0.73; O 115: 0.64 -3.72 -0.66; O 93: 1.88 0.48 -3.41; In 1: -2.53 1.61 -2.65", "about_this_form": ["In r²SCAN this form's highest filled level lies over the conduction edge or within 0.3 eV of it, so in a larger cell the band may take its electrons.", "Its H is bonded as at charge +1, and metals nearby trap the two further electrons. Except in Ga-rich films with no In, such forms nearly always lie over their site's form at +1 in HSE06, even with the Fermi level at the conduction edge."], "nuclei": [{"nucleus": "²H of atom 153", "is": "a hydroxyl's H", "neighbours_(and_how_many_O_each_metal_has)": "nearest O at 1.014 and 1.49 Å; its O has Zn at 1.97 Å (4 O), Zn at 1.99 Å (5 O), Zn at 2.02 Å (3 O)", "C_Q_MHz": {"r²SCAN": 0.161, "LAK": 0.156, "HSE06": 0.161}, "η": {"r²SCAN": 0.06, "LAK": 0.07, "HSE06": 0.06}}, {"nucleus": "¹⁷O of atom 74", "is": "a hydroxyl's O", "neighbours_(and_how_many_O_each_metal_has)": "Zn at 1.97 Å (4 O), Zn at 1.99 Å (5 O), Zn at 2.02 Å (3 O); H at 1.014 Å", "from_the_defect_Å": 1.01, "in_the_perfect_film": "Zn at 1.92 Å (4 O), Zn at 2.01 Å (4 O), In at 2.08 Å (5 O), Zn at 2.20 Å (5 O)", "moved_from_there_Å": 1.72, "in_the_perfect_film_in_r²SCAN": {"C_Q_MHz": 2.65, "η": 0.61}, "C_Q_MHz": {"r²SCAN": -3.1, "LAK": -3.41, "HSE06": -3.19}, "η": {"r²SCAN": 0.69, "LAK": 0.57, "HSE06": 0.66}}, {"nucleus": "¹¹⁵In of atom 1", "is": "a metal with a share of the trapped electrons", "neighbours": "O at 2.08, 2.16 and 2.20 Å; nearest metal Zn at 2.57 Å", "from_the_defect_Å": 4.0, "in_the_perfect_film": "O at 2.08, 2.11, 2.15, 2.17 and 2.31 Å; nearest metal In at 3.10 Å", "moved_from_there_Å": 0.23, "s_electrons_gained_in_r²SCAN": 0.21, "in_the_perfect_film_in_r²SCAN": {"C_Q_MHz": 259, "η": 0.75}, "C_Q_MHz": {"r²SCAN": -392, "LAK": -409, "HSE06": -419}, "η": {"r²SCAN": 0.61, "LAK": 0.58, "HSE06": 0.6}}], "other_atoms_within_4_Å": {"columns": "the atom (and its neighbours), its distance from the defect in Å, C_Q in MHz in the perfect film in r²SCAN, the same here in r²SCAN, LAK and HSE06, and η here in r²SCAN", "rows": ["O 80 (In2Zn, was In2Zn2) 1.49 -1.95 4.38 4.18 4.54 0.34", "Zn 68 (3 O, was 4 O) 2.25 28.9 27.5 28.2 28.1 0.39", "Zn 61 (4 O, was 5 O) 2.33 12.4 15.0 15.4 15.3 0.65", "Zn 48 (5 O, was 4 O) 2.43 34.5 14.7 15.0 14.9 0.27", "O 134 (InZn3) 2.54 2.02 2.73 2.62 2.82 0.80", "Zn 55 (4 O) 2.64 49.0 40.0 40.8 40.2 0.14", "In 12 (5 O) 2.79 -272 -275 -274 -291 0.31", "O 129 (Zn4) 2.91 -2.21 -2.54 -2.47 -2.60 0.61", "Zn 51 (4 O) 3.30 -25.9 -24.3 -24.6 -25.7 0.30", "In 4 (5 O) 3.32 119 -101 -99 -107 0.51", "O 112 (InZn3) 3.44 2.35 2.55 2.34 2.75 0.68", "O 97 (Zn4) 3.50 3.35 5.15 4.91 5.22 0.10", "O 139 (In2Zn2) 3.56 3.19 2.39 2.33 2.57 0.34", "O 104 (Zn4) 3.57 2.66 2.39 2.38 2.43 0.20", "O 98 (Zn4) 3.61 1.54 2.03 1.98 2.07 0.76", "O 82 (Zn4) 3.76 1.89 2.24 2.20 2.24 0.45", "Zn 24 (5 O) 3.78 20.3 24.9 25.6 25.2 0.56", "O 115 (Zn4) 3.83 1.96 1.79 1.64 1.87 0.79", "O 93 (Zn4) 3.92 -2.45 -2.12 -2.07 -2.14 0.89"]}, "run_times": ["r²SCAN ground state, with core levels and field gradients, in VASP, 2 runs (153 to 154 atoms): 362 to 408 s each on 16 vCPUs (AMD EPYC, Intel Xeon).", "LAK ground state, with core levels and field gradients, in VASP (154 atoms): 621 s on 16 vCPUs (AMD EPYC).", "HSE06 ground state, with core levels and field gradients, in VASP (154 atoms): 2,596 s on 16 vCPUs (AMD EPYC)."]}